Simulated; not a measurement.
{"material": "amorphous Hf₇₆Y₁₈Si₆ oxide", "family": "amorphous high-κ oxides", "design": {"base": "Hf", "second": "Si", "second_percent": 6, "third": "Y", "third_percent": 18, "fourth": null, "fourth_percent": 0, "nitrogen": 0}, "nominal_atomic_percent": {"Hf": 26.12, "O": 65.64, "Si": 2.06, "Y": 6.19}, "method": "One cell of this glass, which learned potentials quenched from the melt and DFT then relaxed. One cell's values scatter about the glass's. Springs kept the hot anions from pairing. So fast a quench leaves more disorder than a real glass has, and the composition may really crystallise or unmix. VASP then calculated the cells in r²SCAN+rVV10 at one k-point, without spin. A cell counts as relaxed if no force is over 0.15 eV/Å. A learned potential proposes how the ions follow a strain or a field, and directions in which it slides are pinned. That can leave one cell's modulus a fifth too high. The moduli are Voigt's averages, an upper bound. Neighbours are counted within 1.32 times the cation's usual distance to its three nearest anions, and their means are over the cations. The mean bond length averages each kind of bond's median. The formation energy is from the elements' crystals and molecules, whose runs had their own cutoff and k-meshes, with no correction. The electrons' responses are plain r²SCAN's. The spectrum is of independent electrons on a finer mesh, with the empty bands raised by HSE06's shift. Tauc's line is fitted where α is 30,000 to 200,000 per cm, and no gap is given where it ends well below the cells' lowest transitions. The index is at 633 nm, from ε∞ in a finite field, with that spectrum's dispersion.", "check_against_measurements": {"summary": "Against measurements on dense films and bulk glasses of oxides and oxynitrides, this method's mean error, and its root-mean-square error in a change, were: density 1% low and 5% (45 cases); Young's modulus 18% low and 21% (29 cases); index 1% high and 3% (34 cases); dielectric constant κ 3% low and 37% (76 cases); Tauc gap 13% low and 23% (31 cases, and 1 with no value). Over amorphous materials of all sorts, they were 1% high and 2% for 50 bond lengths, and 1% high and 13% for 53 coordination numbers. No formation energy or thermal conductivity was compared.", "properties": {"density": {"bar": "met", "least_change_taken_as_resolved": "12%"}, "Young's modulus": {"bar": "missed, with an error in a change of 21% (23% among films), against a bar of 11% and 64% for predicting no change", "least_change_taken_as_resolved": "26%"}, "refractive index": {"bar": "missed, with an error in a change of 4.1% among films, against a bar of 3.5% and 19% for predicting no change", "least_change_taken_as_resolved": "7%"}, "dielectric constant κ": {"bar": "missed, with an error in a change of 37% (45% among films), against a bar of 15% and 90% for predicting no change", "least_change_taken_as_resolved": "57%"}, "Tauc gap": {"bar": "missed, with an error in a change of 23%, against a bar of 9% and 39% for predicting no change", "least_change_taken_as_resolved": "26%"}, "mean bond length": {"bar": "missed, with an error in a change of 2.7% among films, against a bar of 2% and 22% for predicting no change", "least_change_taken_as_resolved": "4%"}, "mean coordination number": {"bar": "missed, with an error in a change of 13% (15% among films), against a bar of 10% and 69% for predicting no change", "least_change_taken_as_resolved": "17%"}}}, "atoms_in_the_cell": {"Hf": 26, "O": 65, "Si": 2, "Y": 6}, "density_g_per_cm3": 8.532, "youngs_modulus_gpa": 161.136, "mean_coordination": 6.529, "mean_bond_length_angstrom": 2.134, "formation_energy_ev_per_atom": -3.738, "static_dielectric_constant": 18.347, "refractive_index": 2.056, "tauc_gap_ev": 5.684, "bulk_modulus_gpa": 138.904, "shear_modulus_gpa": 61.659, "electronic_dielectric_constant": 4.111, "hse06_gap_between_levels_at_gamma_ev": 5.543, "failures": [], "structure_from_the_learned_potential": {"cubic_cell_side_angstrom": 10.714, "positions_angstrom": {"Hf": [[4.438, 7.423, 0.927], [9.544, 9.398, 10.628], [9.314, 9.168, 3.229], [6.428, 4.615, 2.15], [6.061, 10.208, 0.097], [5.829, 4.219, 5.51], [3.537, 1.546, 5.145], [8.919, 4.301, 4.201], [8.424, 1.529, 1.675], [5.744, 6.88, 7.538], [5.99, 4.19, 9.355], [0.859, 3.656, 5.936], [2.702, 9.768, 10.33], [0.518, 0.943, 4.289], [2.732, 9.311, 6.912], [8.355, 1.324, 5.697], [6.06, 7.389, 4.122], [6.185, 10.577, 3.408], [0.676, 7.016, 5.377], [4.134, 1.792, 1.392], [9.968, 5.105, 8.788], [2.362, 4.488, 10.138], [5.884, 9.946, 6.509], [8.771, 8.344, 6.897], [0.591, 7.778, 8.673], [7.625, 6.752, 10.373]], "O": [[6.098, 2.353, 8.565], [9.651, 9.25, 8.529], [10.246, 5.255, 5.247], [7.616, 0.966, 10.327], [9.375, 2.933, 0.526], [2.251, 10.663, 5.091], [2.516, 8.296, 8.695], [10.215, 4.557, 2.638], [6.22, 6.561, 1.487], [10.434, 3.568, 7.634], [5.293, 9.418, 1.824], [1.572, 2.696, 9.514], [4.558, 8.885, 10.2], [4.959, 6.136, 5.5], [1.376, 6.845, 3.428], [4.093, 0.308, 6.792], [0.743, 8.581, 6.808], [5.651, 3.592, 0.619], [4.958, 4.18, 3.511], [7.928, 10.088, 6.318], [1.905, 2.553, 4.317], [2.693, 8.472, 1.349], [10.344, 1.519, 2.523], [8.235, 0.526, 3.752], [4.609, 8.52, 7.29], [5.033, 9.291, 4.616], [9.75, 8.025, 1.705], [3.013, 5.983, 0.672], [7.598, 3.282, 5.524], [1.27, 5.806, 8.945], [2.133, 0.07, 8.6], [7.781, 3.217, 2.726], [7.522, 7.411, 8.289], [6.273, 1.052, 1.711], [1.954, 5.314, 5.81], [4.295, 7.207, 3.064], [6.156, 0.897, 5.265], [2.619, 7.945, 5.347], [7.306, 8.78, 3.452], [8.013, 4.848, 9.325], [10.02, 6.598, 7.393], [0.169, 4.869, 0.205], [0.802, 8.761, 10.498], [5.638, 6.305, 9.657], [8.695, 10.271, 1.539], [4.221, 0.985, 3.301], [4.375, 3.071, 6.127], [3.96, 4.03, 9.089], [8.277, 5.32, 1.116], [6.817, 7.864, 6.024], [1.931, 2.175, 6.837], [10.443, 0.494, 10.295], [6.391, 10.514, 8.49], [9.577, 7.995, 4.966], [6.092, 4.897, 7.4], [4.432, 0.814, 10.329], [2.782, 3.22, 1.124], [9.653, 7.009, 9.985], [7.486, 8.745, 10.587], [10.268, 0.52, 6.0], [9.976, 2.664, 4.897], [8.491, 1.512, 7.819], [7.204, 5.572, 4.038], [2.491, 0.496, 1.173], [0.512, 9.811, 3.42]], "Si": [[7.229, 1.193, 8.765], [9.62, 4.403, 1.161]], "Y": [[3.567, 1.912, 8.347], [0.154, 1.207, 8.19], [2.865, 9.12, 3.479], [0.911, 6.987, 1.304], [3.22, 5.61, 4.073], [0.87, 1.926, 0.8]]}}, "structure_relaxed_by_dft": {"cubic_cell_side_angstrom": 10.686, "positions_angstrom": {"Hf": [[4.435, 7.399, 0.917], [9.513, 9.383, 10.597], [9.278, 9.143, 3.219], [6.417, 4.604, 2.154], [6.05, 10.179, 0.089], [5.809, 4.213, 5.51], [3.537, 1.548, 5.142], [8.895, 4.287, 4.195], [8.408, 1.524, 1.66], [5.719, 6.864, 7.533], [5.97, 4.18, 9.334], [0.861, 3.65, 5.913], [2.711, 9.754, 10.307], [0.528, 0.935, 4.286], [2.72, 9.298, 6.894], [8.329, 1.323, 5.67], [6.029, 7.38, 4.126], [6.166, 10.552, 3.393], [0.672, 7.005, 5.366], [4.139, 1.796, 1.39], [9.933, 5.095, 8.758], [2.352, 4.484, 10.107], [5.866, 9.917, 6.491], [8.746, 8.318, 6.878], [0.594, 7.763, 8.657], [7.616, 6.737, 10.357]], "O": [[6.067, 2.342, 8.547], [9.618, 9.231, 8.509], [10.226, 5.242, 5.23], [7.604, 0.96, 10.297], [9.358, 2.921, 0.511], [2.253, 10.64, 5.072], [2.518, 8.28, 8.682], [10.21, 4.515, 2.638], [6.214, 6.542, 1.487], [10.42, 3.559, 7.616], [5.274, 9.384, 1.816], [1.587, 2.68, 9.485], [4.561, 8.859, 10.16], [4.939, 6.123, 5.492], [1.371, 6.823, 3.417], [4.081, 0.307, 6.778], [0.734, 8.57, 6.792], [5.64, 3.568, 0.623], [4.94, 4.156, 3.508], [7.901, 10.06, 6.287], [1.909, 2.571, 4.3], [2.688, 8.449, 1.322], [10.317, 1.499, 2.522], [8.211, 0.519, 3.735], [4.587, 8.496, 7.258], [5.014, 9.265, 4.601], [9.713, 8.002, 1.692], [3.009, 5.961, 0.676], [7.575, 3.274, 5.505], [1.263, 5.799, 8.918], [2.12, 0.062, 8.57], [7.765, 3.203, 2.718], [7.507, 7.381, 8.276], [6.253, 1.044, 1.693], [1.954, 5.313, 5.808], [4.28, 7.181, 3.049], [6.134, 0.903, 5.255], [2.608, 7.93, 5.329], [7.278, 8.759, 3.448], [7.986, 4.835, 9.322], [9.991, 6.588, 7.362], [0.177, 4.858, 0.199], [0.797, 8.758, 10.472], [5.618, 6.288, 9.647], [8.643, 10.236, 1.536], [4.222, 0.993, 3.296], [4.361, 3.066, 6.146], [3.949, 4.041, 9.047], [8.267, 5.305, 1.132], [6.797, 7.842, 6.021], [1.921, 2.146, 6.798], [10.409, 0.505, 10.282], [6.372, 10.482, 8.466], [9.545, 7.967, 4.946], [6.103, 4.889, 7.387], [4.399, 0.804, 10.298], [2.783, 3.223, 1.115], [9.642, 6.987, 9.96], [7.467, 8.723, 10.554], [10.237, 0.494, 5.975], [9.947, 2.648, 4.895], [8.461, 1.512, 7.784], [7.183, 5.554, 4.031], [2.492, 0.494, 1.198], [0.513, 9.774, 3.41]], "Si": [[7.207, 1.191, 8.738], [9.609, 4.385, 1.159]], "Y": [[3.55, 1.916, 8.327], [0.153, 1.205, 8.166], [2.851, 9.094, 3.458], [0.907, 6.972, 1.295], [3.198, 5.589, 4.056], [0.879, 1.929, 0.809]]}}, "run_times": ["melt and quench on the learned potential PET-MAD-S 1.6 (with VASP's single points, to correct its pressure), 6 runs (99 atoms): 6,061 to 10,644 s each on 4 vCPUs (AMD EPYC).", "r²SCAN+rVV10 relaxation in VASP, 6 runs (99 atoms): 256 to 826 s each on 16 vCPUs (AMD EPYC, Intel Xeon).", "r²SCAN response to a field in VASP, 4 runs (99 atoms): 1,129 to 1,822 s each on 16 vCPUs (AMD EPYC, Intel Xeon).", "r²SCAN+rVV10 force constants in VASP, 4 runs (99 atoms): 522 to 1,160 s each on 16 vCPUs (AMD EPYC, Intel Xeon).", "r²SCAN+rVV10 elastic constants in VASP, 6 runs (99 atoms): 794 to 1,313 s each on 16 vCPUs (AMD EPYC, Intel Xeon).", "HSE06 levels in VASP, 4 runs (99 atoms): 182 to 352 s each on 16 vCPUs (AMD EPYC, Intel Xeon).", "r²SCAN optical spectrum in VASP, 4 runs (99 atoms): 310 to 835 s each on 16 vCPUs (AMD EPYC)."]}